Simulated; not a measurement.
{"formula": "ZrTiN2", "space_group": "R-3m", "property": "shifts of the vibrations at Γ with pressure", "method": {"name": "harmonic modes at Γ, from force constants by perturbation theory in r²SCAN, in cells with 2% less and more volume, with the shape and atoms relaxed", "program": "The DFT code, with our own scripts for the modes and their slopes", "known_error": "In our only test on a metal, Sb, the slope was nearly twice the measured one, while in 14 insulators without moments, half of 62 measured slopes, all under 10 cm⁻¹ per GPa, were met within 0.4."}, "notes": ["A Grüneisen parameter is −d ln ν/d ln V, and a slope is that times the frequency over the bulk modulus, both at zero pressure and 0 K.", "In our tests, two codes' Grüneisen parameters differed by up to 0.15 for lines above 170 cm⁻¹, and mostly by up to 0.4 for those from 90 to 150, and none under 90 was compared. For a line near 90 cm⁻¹ that pressure softens fast, they were −5.9 and −4.4.", "In our tests on 20 non-magnetic metals in r²SCAN, 1.5 times the k-points along each axis changed the highest line's Grüneisen parameter by 3% or less in 18, and by 10 and 14% in the other two.", "The k-points can move a metal's low modes far: in our tests a denser mesh raised one by half in one metal, and made a large imaginary one real in another."], "caution": "Some of these results are doubtful; see the notes after them.", "values": {"highest_mode_slope_cm-1_per_GPa": 3.2, "highest_mode_gruneisen_parameter": 1.61, "least_gruneisen_parameter_of_modes_from_50_cm-1": 1.61, "modes": [{"frequency_cm-1": 170, "symmetry": "Eu", "allowed_in": "infrared", "gruneisen_parameter": 2.92, "slope_cm-1_per_GPa": 1.8, "kinetic_energy_and_motion": "Ti 62%, Zr 37%"}, {"frequency_cm-1": 222, "symmetry": "A2u", "allowed_in": "infrared", "gruneisen_parameter": 2.5, "slope_cm-1_per_GPa": 2.1, "kinetic_energy_and_motion": "Ti 66%, Zr 34%"}, {"frequency_cm-1": 492, "symmetry": "Eu", "allowed_in": "infrared", "gruneisen_parameter": 1.96, "slope_cm-1_per_GPa": 3.6, "kinetic_energy_and_motion": "N 83%; stretches Ti–N and Zr–N"}, {"frequency_cm-1": 495, "symmetry": "A2u", "allowed_in": "infrared", "gruneisen_parameter": 1.96, "slope_cm-1_per_GPa": 3.6, "kinetic_energy_and_motion": "N 83%; stretches Zr–N and Ti–N"}, {"frequency_cm-1": 509, "symmetry": "Eg", "allowed_in": "Raman", "gruneisen_parameter": 1.74, "slope_cm-1_per_GPa": 3.3, "kinetic_energy_and_motion": "N 100%; stretches Zr–N and Ti–N"}, {"frequency_cm-1": 539, "symmetry": "A1g", "allowed_in": "Raman", "gruneisen_parameter": 1.61, "slope_cm-1_per_GPa": 3.2, "kinetic_energy_and_motion": "N 100%; stretches Zr–N and Ti–N"}], "bulk_modulus_GPa": 269, "percent_change_of_axes_for_1_percent_of_volume": {"a": 0.35, "c": 0.31}}, "structure": {"cell": {"a": 3.129, "c": 15.261}, "sites": [["Zr", "3a", 0, 0, 0], ["Ti", "3b", 0, 0, 0.5], ["N", "6c", 0, 0, 0.2445]], "relaxed_in": "r²SCAN", "starting_structure": "a calculated one from the Materials Project"}, "ground_state": {"method": "r²SCAN", "program": "dft", "energy_above_hull_meV_per_atom": 60, "magnetic_order": "none"}, "notes_on_the_results": {"notes": ["If it's really a metal, free electrons largely hide the infrared lines.", "A separate calculation of its harmonic spectrum, by frozen waves, found no imaginary mode at its own wavevectors.", "The remaining notes are on the crystal's structure and ground state.", "Learned potentials relaxed some other structures of this formula and put them higher, and DFT didn't calculate them, so one may still be lower."]}, "run_times": {"this_property": ["r²SCAN relaxation in a fixed cell, 5 runs (4 atoms, 5,324 k-points): from 6 s (1 step) to 12 s (3 steps) on 16 vCPUs (AMD EPYC), summing to 46 s.", "r²SCAN DFPT Γ-point phonons with their ground state, 3 runs (4 atoms, 5,324 k-points): 2.5 to 3.4 min each on 16 vCPUs (AMD EPYC), summing to 8.8 min.", "Together these used 2.6 vCPU-hours."]}}